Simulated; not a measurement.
{"formula": "PbAsO2F", "space_group": "Cmcm", "property": "refractive index and optical absorption", "method": {"name": "r²SCAN by independent particles, moved to HSE06's gap, without excitons, local fields, phonons or spin–orbit coupling", "program": "dft", "known_error": "In our tests on 54 crystals with direct gaps over 1.2 eV, it missed the refractive index measured below the gap by 3% on average, while Abbe numbers were about a quarter too high, and absorption near the edge was often only half the measured."}, "notes": ["If p, d or f levels of Pb form a band edge, spin–orbit coupling mixes them, which can shrink the spread between polarisations.", "The onsets share the error of HSE06's gap. In our tests on ten halides of Tl or Pb, HSE06 without spin–orbit coupling missed the measured gap by 0.3 eV on average, either way.", "In our tests on five halides of Tl or Pb, HSE06's gap with the coupling was 0.4 to 1.0 eV narrower than the measured one.", "The remaining notes are on the crystal's structure and ground state.", "The gap in r²SCAN is typically 20 to 30% too narrow, by our tests.", "With spin–orbit coupling a gap in r²SCAN is usually too narrow, so it needn't be nearer the real one than the gap without."], "caution": "Some of these results are doubtful; see the notes after them.", "values": {"refractive_index_at_long_wavelengths": 2.13, "electronic_permittivity": 4.52, "refractive_index_at_589_nm": 2.2, "refractive_index_at_589_nm_by_polarisation": {"along a": 2.16, "along b": 2.24, "along c": 2.2}, "birefringence_at_long_wavelengths": 0.047, "birefringence_at_589_nm": 0.083, "abbe_number": 21, "onset_of_direct_absorption_at_1_per_μm_eV": 3.26, "onset_above_band_gap_eV": 0.03, "onset_of_direct_absorption_at_10_per_μm_eV": 4.63, "direct_absorption_at_589_nm_per_μm": 0, "efficiency_of_an_ideal_solar_cell_0.5_μm_thick_by_direct_absorption_percent": 2.4}, "structure": {"cell": {"a": 5.263, "b": 11.516, "c": 5.023}, "sites": [["Pb", "4c", 0, 0.1491, 0.25], ["As", "4c", 0, 0.4314, 0.25], ["O", "8e", 0.2748, 0, 0], ["F", "4c", 0, 0.7585, 0.25]], "relaxed_in": "r²SCAN", "starting_structure": "a guess, made by putting other elements into a known structure and scaling its cell"}, "ground_state": {"method": "r²SCAN", "program": "dft", "energy_above_hull_meV_per_atom": 145, "magnetic_order": "none"}, "notes_on_the_results": {"notes": ["Every transition is moved up by 0.57 eV, which makes the least direct gap 3.23 eV, as in HSE06. That is also its band gap.", "The transition across r²SCAN's least direct gap, at Γ, is allowed: its Kane energy 2|p|²/m is 2.33 eV, as a mean over polarisations (0.00 along a, 7.0 along b and 0.00 along c).", "Some polarisation reaches 1 per μm at 3.23 eV, and at 4.43 eV all of them do, a spread of 1.20 eV. By axis, it is first reached at 4.43 eV along a, 3.23 eV along b and 4.37 eV along c.", "Up to 10 eV, the mean ε₂, smoothed by 0.1 eV, has peaks of 7.3 at 6.7 eV, 6.3 at 7.7 eV and 6.6 at 8.8 eV.", "Spin–orbit coupling, which is left out, narrows the least direct gap by 0.27 eV, and may move the onsets by as much."]}, "run_times": {"this_property": ["HSE06 single point with band energies (10 atoms, 90 k-points, bands at 5 k-points): 16 s on 16 vCPUs (Intel Xeon).", "r²SCAN single point with independent-particle optics (10 atoms, 120 k-points, 60-point k-mesh for the optics, 81 bands, k·p interpolation between the k-points): 73 s on 4 vCPUs (Intel Xeon).", "r²SCAN single point with independent-particle optics (10 atoms, 120 k-points, 1 k-point for the optics, 17 empty bands): 9 s on 4 vCPUs (Intel Xeon).", "Together these used 9.7 vCPU-minutes."]}}